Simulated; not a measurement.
{"formula": "Ta3V", "space_group": "Cmcm", "property": "relaxed structure and formation energy", "method": {"name": "r²SCAN", "program": "dft", "known_error": "On magnetic metals in our tests, it missed measured formation enthalpies by 0.08 eV per atom and volumes by 2% on average. Its competing phases and elements may have used any of our builds. Put on one zero, their energies agreed within 0.13 meV per atom in nine of ten, but about one magnetic run in fifty ended in another state."}, "notes": ["A learned potential took the relaxation's first steps, and DFT finished it. No distortion of lower symmetry was looked for, except any that an order of spins or orbitals brings, so the crystal may be unstable against one.", "The values with spin–orbit coupling rest on a further run, with no atom moved and the spins started along c. All the others leave it out.", "The hull is built from a list of measured and predicted phases of these elements, in the same method. Most of those were relaxed by a learned potential and then loosely by DFT, which in a few left the potential's cell as it was.", "In our tests the cohesive energies of 22 transition metals missed by 0.4 eV per atom on average, and a compound carries its elements' errors in proportion.", "The states at the Fermi level are averaged over about 0.1 eV.", "A label such as Ta1 counts that element's sites, in the structure's order.", "The formation energy is relative to bcc Ta and bcc V.", "Our list of phases has no other structure of this formula, so none was compared.", "r²SCAN can give a metal moments that are too large, or that the real one lacks, and can choose the wrong order."], "caution": "Some of these results are doubtful; see the notes after them.", "values": {"formation_energy_eV_per_atom": 0.017, "energy_above_hull_meV_per_atom": 74, "cohesive_energy_eV_per_atom": 7.12, "band_gap_eV": 0.0, "states_at_fermi_level_per_eV_per_atom": 1.02, "unenhanced_sommerfeld_coefficient_mJ_per_K2_per_mol_of_atoms": 2.4, "density_g_per_cm3": 14.34, "volume_Å3_per_atom": 17.19, "magnetic_order": "antiferromagnetic", "kind_of_order_is_decided_in_this_method": true, "net_moment_μB_per_formula_unit": 0.0, "formation_energy_with_spin_orbit_eV_per_atom": 0.013, "band_gap_with_spin_orbit_eV": 0.0, "states_at_fermi_level_with_spin_orbit_per_eV_per_atom": 1.03, "dimensions_of_bonding": 3, "is_polar": false, "nearest_neighbours_Å": {"Ta–V": 2.79, "Ta–Ta": 2.8}, "neighbours": {"Ta1": "10 Ta (8 at 2.80 to 2.84 and 2 at 3.26 Å) and 4 V (2 at 3.24 and 2 at 3.25 Å)", "Ta2": "4 V (2 at 2.79, 1 at 2.80 and 1 at 2.85 Å) and 10 Ta at 2.80 to 3.32 Å", "V": "12 Ta (8 at 2.79 to 2.85 and 4 at 3.24 to 3.25 Å) and 2 V at 3.26 Å"}, "lowest_mixture_of_other_formulas": [{"formula": "Ta", "space_group": "P-42_1m", "share_of_atoms": 0.625, "formation_energy_eV_per_atom": -0.01, "lies_below_the_elements_reference": true, "structure_is_from": "the Materials Project"}, {"formula": "TaV2", "space_group": "P6_3/mmc", "share_of_atoms": 0.375, "formation_energy_eV_per_atom": -0.136, "structure_is_by_analogy": true}], "energy_above_that_mixture_meV_per_atom": 74}, "structure": {"cell": {"a": 6.485, "b": 9.238, "c": 4.59}, "sites": [["Ta", "4c", 0, 0.1254, 0.25], ["Ta", "8g", 0.2438, 0.3761, 0.25], ["V", "4c", 0, 0.6256, 0.25]], "relaxed_in": "r²SCAN", "before_relaxation": {"source": "a calculated one from the Alexandria database", "space_group": "Cmcm", "cell": {"a": 6.532, "b": 9.207, "c": 4.586}, "sites": [["Ta", "4c", 0, 0.123, 0.25], ["Ta", "8g", 0.2401, 0.3763, 0.25], ["V", "4c", 0, 0.6256, 0.25]]}}, "notes_on_the_results": {"notes": ["The TaV₂ in the mixture lies 15 meV per atom below a measured form, which is in space group Fd-3m (COD 1527465).", "In its magnetic order, a distortion strains the crystal by up to 0.3% and shifts atoms by up to 0.01 Å, which is averaged out in the structure that is given."]}, "run_times": {"relaxation_and_ground_state": ["The learned potential PET-OMat, first guess at the structure, which DFT may not use (8 atoms): 18 s on 4 vCPUs (Intel Xeon).", "r²SCAN single point, 7 runs (8 atoms): from 13 s (240 k-points, light settings) to 24 s (240 k-points, spin-polarised, light settings) on 4 vCPUs (Intel Xeon), summing to 2.3 min.", "r²SCAN single point, 10 runs (spin-polarised): from 12 s (16 atoms, 128 k-points, light settings) to 36 s (16 atoms, 336 k-points) on 16 vCPUs (Intel Xeon), summing to 3.6 min.", "r²SCAN relaxation, 3 runs (spin-polarised): from 26 s (8 atoms, 256 k-points, 8 steps) to 49 s (16 atoms, 336 k-points, 4 steps) on 16 vCPUs (Intel Xeon), summing to 1.8 min.", "r²SCAN single point with band energies (16 atoms, 336 k-points, bands at 240 k-points, spin-polarised): 95 s on 16 vCPUs (Intel Xeon).", "r²SCAN single point with density of states (16 atoms, 64 k-points, 512-point k-mesh for the density of states, spin-polarised): 46 s on 16 vCPUs (Intel Xeon).", "r²SCAN+SOC single point with density of states (16 atoms, 64 k-points, 512-point k-mesh for the density of states): 2.5 min on 16 vCPUs (Intel Xeon).", "Together these used 2.9 vCPU-hours."]}}